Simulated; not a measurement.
{"material": "amorphous Si₄₃Y₂₆Al₂₄B₇ oxide", "nominal_atomic_percent": {"Al": 8.84, "B": 2.58, "O": 63.17, "Si": 15.84, "Y": 9.58}, "how_its_cells_were_made": "The learned potential PET-MAD-S 1.6 cooled 6 melts of about 101 atoms (starting temperature 4200 to 4500 K) at 110 to 120 K/ps, with its pressure corrected to DFT's, to 45% of their starting temperature, and then to 300 K in a few ps. VASP, in r²SCAN+rVV10 without spin, then relaxed each glass's atoms and volume at 0 K. Springs kept the hot anions from pairing. So fast a quench leaves more disorder than a real glass has, and the composition may really crystallise or unmix.", "cell": "Number 1 of 6. One cell's values scatter about the glass's.", "atoms_in_the_cell": {"Al": 9, "B": 3, "O": 65, "Si": 16, "Y": 10}, "structure": {"method": "A learned potential's quench, last relaxed in r²SCAN+rVV10 by our DFT code.", "cubic_cell_side_angstrom": 10.948, "positions_angstrom": {"Al": [[8.77, 9.45, 3.78], [6.29, 5.86, 9.47], [7.61, 1.88, 9.95], [10.59, 2.69, 0.46], [9.27, 7.0, 8.36], [3.76, 4.92, 0.04], [7.44, 3.75, 7.3], [10.53, 4.08, 7.22], [9.28, 10.11, 8.62]], "B": [[3.58, 1.72, 4.01], [2.17, 1.71, 10.02], [8.24, 1.31, 4.21]], "O": [[9.2, 10.37, 2.41], [7.88, 2.43, 3.5], [8.7, 4.97, 2.2], [1.81, 9.1, 4.42], [0.75, 0.17, 3.05], [7.14, 7.03, 2.11], [1.29, 6.67, 6.22], [4.5, 4.74, 1.62], [6.92, 4.61, 10.78], [8.6, 7.3, 6.78], [8.31, 5.87, 9.37], [4.32, 5.77, 9.6], [9.51, 1.49, 4.87], [1.8, 7.16, 8.89], [4.01, 3.4, 10.14], [7.64, 0.08, 4.42], [4.14, 2.31, 7.07], [1.28, 2.38, 10.69], [2.03, 5.09, 0.41], [3.39, 1.09, 10.48], [3.0, 7.35, 2.76], [5.08, 8.43, 6.08], [2.77, 9.61, 8.63], [3.0, 9.96, 2.31], [0.51, 0.61, 6.51], [8.48, 5.96, 4.34], [5.17, 8.64, 1.82], [6.72, 2.54, 6.29], [8.91, 4.17, 6.42], [10.05, 8.47, 8.93], [1.77, 4.63, 7.82], [4.82, 2.1, 4.52], [5.87, 1.68, 9.56], [2.95, 8.29, 0.28], [7.32, 9.16, 0.35], [8.98, 10.88, 7.02], [9.44, 7.81, 2.93], [3.05, 0.52, 4.48], [8.58, 2.85, 0.23], [5.53, 2.08, 1.12], [10.37, 1.1, 0.94], [2.01, 1.41, 8.64], [3.97, 6.31, 6.87], [6.41, 6.23, 5.73], [7.67, 9.23, 8.5], [7.59, 8.4, 4.69], [8.18, 3.24, 8.88], [8.07, 0.2, 9.82], [0.37, 4.15, 5.59], [2.78, 5.25, 4.7], [5.9, 7.14, 10.74], [6.01, 7.26, 8.25], [6.15, 4.69, 8.03], [10.05, 9.77, 4.97], [10.24, 4.42, 10.46], [0.02, 6.65, 0.86], [10.67, 2.58, 8.06], [10.82, 0.02, 9.01], [2.92, 2.48, 3.14], [0.24, 3.91, 1.73], [5.4, 9.91, 9.56], [10.56, 5.79, 7.96], [0.36, 9.52, 1.04], [5.42, 0.27, 6.52], [0.52, 5.87, 3.7]], "Si": [[5.31, 1.83, 6.05], [1.22, 5.44, 5.09], [2.12, 10.47, 3.6], [5.43, 6.98, 6.79], [7.84, 6.96, 5.44], [6.41, 7.98, 1.02], [6.98, 9.84, 9.85], [0.48, 1.19, 8.05], [3.55, 8.54, 1.76], [8.48, 4.34, 10.17], [4.74, 2.06, 10.69], [10.62, 10.79, 1.82], [10.05, 0.18, 5.79], [0.39, 5.14, 0.6], [8.53, 6.48, 2.74], [1.23, 6.14, 7.83]], "Y": [[4.07, 7.97, 9.35], [3.93, 4.29, 7.93], [9.5, 3.88, 4.16], [7.01, 9.84, 6.32], [4.04, 0.29, 8.31], [3.22, 7.58, 5.05], [0.64, 7.86, 2.55], [1.05, 9.03, 9.9], [6.59, 3.74, 1.87], [2.57, 4.46, 2.65]]}}, "density": {"method": "The volume that VASP's r²SCAN+rVV10 gave after the learned potential's quench.", "known_error": "It was 4% from the measured density (root mean square) in 45 oxide glasses and dense films.", "g_per_cm3": 3.36}, "thermal_conductivity": {"method": "Calculated by the harmonic theory of Allen and Feldman, in r²SCAN+rVV10 without spin, by our plane-wave PAW DFT code. That relaxed the cell's atoms again at its volume, to 0.003 eV/Å, and found its force constants by perturbation theory, at 500 eV and Γ. They were interpolated to 4×4×4 wavevectors, with the long-ranged forces of the Born charges. A mode's diffusivity sums its couplings to the others by the heat flux, and we gave that sum's delta function a Gaussian's standard deviation of 1.4 meV, which is four spacings of the lower half of the modes. The modes have Bose–Einstein statistics, and the structure is frozen at every temperature. Anharmonicity, the long free paths of sound waves, any electrons' heat and a film's interfaces are left out.", "known_error": "It usually reads low, and it failed its check on films. For about 55 bulk oxide glasses at room temperature, it gave a median 0.8 of the measured value, and 0.65 to 1.1 for eight in ten. About a quarter of those were measured as diffusivities, which we multiplied by our own heat capacities. For 19 oxide and nitride films the median was 0.8 too, but that range was 0.5 to 1.6, and it predicted the changes between one laboratory's films no better than assuming none. In–Zn and In–Ga–Zn oxides read 0.45 to 0.75, and no oxide of Hf or Zr could be checked. Other temperatures are nearly unchecked, and the cold values can be much lower still, as Si₃N₄'s was at 100 K.", "at_300_k_w_per_m_k": 0.79, "along_x_y_and_z_at_300_k_w_per_m_k": [0.864, 0.829, 0.676], "by_temperature_w_per_m_k": {"100 K": 0.395, "150 K": 0.546, "200 K": 0.654, "250 K": 0.732, "300 K": 0.79, "400 K": 0.866, "500 K": 0.912, "600 K": 0.941}}, "dielectric_response": {"method": "Perturbation theory in r²SCAN+rVV10 by our DFT code, on a shifted 2×2×2 mesh, with the ions' part from the harmonic modes at Γ. One soft mode can dominate that part in a cell.", "known_error": "These weren't themselves checked against measurements. In 356 oxide cells both constants were a median 2% above those of a method in VASP, whose static constant erred by about 25% against measured oxides. That one was 1.6 to 1.8 times too high for five of nine films with much La or Zr, and only 0.4 to 0.6 of the four highest measured constants, those of Nb₂O₅, SrTa₂O₆, LaLuO₃ and a bismuth borate.", "electronic_dielectric_constant": 2.81, "static_dielectric_constant": 8.55, "mean_born_charges_e": {"Al": 2.83, "B": 2.28, "O": -1.83, "Si": 3.16, "Y": 3.6}}, "run_times": ["r²SCAN+rVV10 relaxation, perturbation theory with a field and Allen–Feldman sums in our DFT code (103 atoms): 477 s on 16 vCPUs (AMD EPYC)."]}